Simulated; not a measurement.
{"formula": "IrPd2Ga8", "space_group": "C2/m", "property": "electric field gradients and quadrupole couplings", "method": {"name": "r²SCAN", "program": "our DFT code", "known_error": "These runs use's own PAW data, which differ from the ground state's."}, "notes": ["The gradients are for atoms at rest. Vzz is the tensor's principal value of largest size. A coupling is the size of eQVzz/h, for the isotope's tabulated quadrupole moment Q (Stone, IAEA, INDC(NDS)-0833, 2021). A site's number counts its element's sites in the structure's order.", "Spin–orbit coupling is left out, which can move the gradients at and beside Ir. In our tests it moved some heavy elements' by next to nothing, and Bi's in Bi₂Se₃ by over half."], "caution": "Some of these results are doubtful; see the notes after them.", "values": {"sites": {"Ir": {"Vzz_1e21_V_per_m2": 3.98, "asymmetry": 0.65, "Vzz_axis": "towards a neighbouring Ga", "isotope": "191Ir", "quadrupole_coupling_size_MHz": 78.5, "highest_NQR_line_MHz": 42.0}, "Pd": {"Vzz_1e21_V_per_m2": -1.03, "asymmetry": 0.09, "isotope": "105Pd", "quadrupole_coupling_size_MHz": 16.4, "highest_NQR_line_MHz": 4.92}, "Ga1": {"Vzz_1e21_V_per_m2": -11.8, "asymmetry": 0.33, "isotope": "69Ga", "quadrupole_coupling_size_MHz": 48.9, "highest_NQR_line_MHz": 24.9}, "Ga2": {"Vzz_1e21_V_per_m2": -4.46, "asymmetry": 0.54, "isotope": "69Ga", "quadrupole_coupling_size_MHz": 18.5, "highest_NQR_line_MHz": 9.67}, "Ga3": {"Vzz_1e21_V_per_m2": 5.92, "asymmetry": 0.49, "isotope": "69Ga", "quadrupole_coupling_size_MHz": 24.5, "highest_NQR_line_MHz": 12.7}, "Ga4": {"Vzz_1e21_V_per_m2": 15.1, "asymmetry": 0.17, "isotope": "69Ga", "quadrupole_coupling_size_MHz": 62.6, "highest_NQR_line_MHz": 31.4}}}, "structure": {"cell": {"a": 17.233, "b": 4.048, "c": 5.285, "beta": 101.81}, "sites": [["Ir", "2a", 0, 0, 0], ["Pd", "4i", 0.3053, 0, 0.3767], ["Ga", "4i", 0.1151, 0, 0.7819], ["Ga", "4i", 0.1353, 0, 0.31], ["Ga", "4i", 0.2843, 0, 0.8696], ["Ga", "4i", 0.4839, 0, 0.7149]], "relaxed_in": "r²SCAN", "starting_structure": "a calculated one from the Alexandria database"}, "ground_state": {"method": "r²SCAN", "program": "our DFT code", "energy_above_hull_meV_per_atom": 63, "magnetic_order": "none"}, "notes_on_the_results": {"notes": ["At Ir, a coarser mesh of k-points changes the gradient by 13%.", "By Löwdin's projections in our DFT code, Ir's d orbitals hold 8.15 electrons, and dxy + dx²−y² − (dxz + dyz)/2 − dz² is +0.08, with z along the axis of Vzz. These counts move charge from anions to cations, so they compare only between sites with like neighbours, and to about 0.03 electron. A positive imbalance makes Vzz more positive, but uneven p orbitals, which aren't counted, often outweigh it.", "The gradient at Pd is what is left of large parts that cancel. In our repeats of gradients over 0.3 × 10²¹ V/m² that passed our other checks, our DFT code's and VASP's sizes differed by over a quarter at 3 of 36 sites of Pd.", "The gradient at Ir is less sure than the known error says.", "At Pd, Ga1, Ga2, Ga3 and Ga4, a coarser mesh of k-points may change the gradient by up to a quarter, or by 0.04 × 10²¹ V/m² where it is small."]}, "run_times": {"this_property": ["Our DFT code, r²SCAN single point with electric field gradients (11 atoms, 1,080 k-points): 70 s on 4 vCPUs (Intel Xeon).", "Our DFT code, r²SCAN single point with electric field gradients on a coarser k-mesh as a check (11 atoms, 576 k-points): 28 s on 4 vCPUs (Intel Xeon).", "Our DFT code, r²SCAN single point (11 atoms, 576 k-points): 33 s on 16 vCPUs (Intel Xeon).", "Together these used 15 vCPU-minutes."]}}